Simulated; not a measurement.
{"formula": "ErHCl", "space_group": "R-3m", "property": "band gap", "method": {"name": "HSE06, without phonons or spin–orbit coupling", "program": "our DFT code", "known_error": "In our tests HSE06 closed several narrow gaps, of up to 0.3 eV, and an optical one of 0.75 eV. A zero can also be false where the real crystal has a lower symmetry."}, "notes": ["The calculation keeps the crystal's symmetry, so it could miss a gap that needs orbitals or charges to order, or atoms to pair.", "The remaining notes are on the crystal's structure and ground state.", "Er is calculated as trivalent, with its 4f electrons held in the core, so their moment and levels are left out. Its PAW file is pslibrary's, regenerated with an added f projector that was set by agreement with VASP."], "values": {"band_gap_eV": 0.0}, "structure": {"cell": {"a": 3.676, "c": 26.955}, "sites": [["Er", "6c", 0, 0, 0.1172], ["H", "6c", 0, 0, 0.1971], ["Cl", "6c", 0, 0, 0.3885]], "relaxed_in": "r²SCAN+rVV10", "starting_structure": "a measured one from the Crystallography Open Database"}, "ground_state": {"method": "r²SCAN+rVV10", "program": "our DFT code", "energy_above_hull_meV_per_atom": 0, "band_gap_eV": 0.0, "magnetic_order_without_4f_moments": "none"}, "notes_on_the_results": {"notes": ["The valence and conduction bands overlap, by at least 0.61 eV."]}, "run_times": {"this_property": ["Our DFT code, HSE06 single point with band energies (6 atoms, 169 k-points, bands at 5 k-points): 71 s on 16 vCPUs (AMD EPYC)."]}}